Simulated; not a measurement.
{"formula": "Si3N4", "space_group": "Fd-3m", "property": "point defect", "of": {"defect": "Si on N's site"}, "method": {"name": "DD-RSH-CAM supercell at one k-point, with the atoms held where r²SCAN left them after a search in PBEsol, and corrected for its size", "program": "VASP 6.6.1, with our DFT code for the band gap and the permittivities, and pydefect 0.10.1 for the correction"}, "notes": ["The remaining notes are on the crystal's structure and ground state.", "The gap in r²SCAN is typically 20 to 30% too narrow, by our tests."], "caution": "Some of these results are doubtful; see the notes after them.", "values": {"host_band_gap_eV": 5.39, "stable_charges": null, "transition_levels": [{"charges": "+3/+2", "above_valence_band_eV": 2.83, "below_conduction_band_eV": 2.56}, {"charges": "+2/+1", "above_valence_band_eV": 3.08, "below_conduction_band_eV": 2.31}, {"charges": "+1/0", "above_valence_band_eV": 3.44, "below_conduction_band_eV": 1.95}, {"charges": "0/-1", "above_valence_band_eV": 3.88, "below_conduction_band_eV": 1.52}]}, "structure": {"origin_choice": 2, "cell": {"a": 7.73}, "sites": [["Si", "8a", 0.125, 0.125, 0.125], ["Si", "16d", 0.5, 0.5, 0.5], ["N", "32e", 0.2574, 0.2574, 0.2574]], "relaxed_in": "r²SCAN", "starting_structure": "a calculated one from the Open Quantum Materials Database"}, "ground_state": {"method": "r²SCAN", "program": "our DFT code", "energy_above_hull_meV_per_atom": 161, "magnetic_order": "none"}, "notes_on_the_results": {"notes": ["Charges from +3 to −1 were calculated, in a supercell of 84 atoms whose images lie 9.5 Å apart. There, at one mean-value k-point, away from Γ, VASP relaxed 15 defect structures with PBEsol, and then, with r²SCAN, the best at each charge that the defect held. A relaxation stops, often at its first step in the second functional, once it is predicted to gain under 4 meV more in the first or 8 meV in the second, and that gain is counted. One that runs out of steps may have up to 50 meV left. The size correction (after Kumagai and Oba) uses a static permittivity of 12.0.", "VASP then ran DD-RSH-CAM on five of the defect's structures and on the perfect cell, with the atoms held. Those are the states that were stable in r²SCAN or might become so, and the hybrid hasn't tested any other charge. The valence-band top is the perfect cell's highest level, moved by r²SCAN's step from its k-point to the true top, and the gap of 5.4 eV is DD-RSH-CAM's by our DFT code. DD-RSH-CAM's share of exact exchange falls from 100% at short range to 20% at long range, which is the inverse of the crystal's electronic permittivity, and is half way between at 0.3 Å.", "The study in r²SCAN has these doubts. A separate search, for the crystal's doping limits, found this defect lower, with a formation energy at the valence-band top of −2.02 eV at a charge of +7, −1.61 eV at +6, −1.96 eV at +5 and −0.20 eV at +4. So which charges are stable isn't settled, nor is any level or energy that this undercuts. The hybrid ran only on its structures, so a level beside a charge of +7, +6, +5 and +4 isn't settled here either.", "As the Fermi level rises through the gap, the defect's charge seems to go from +3 to +2, then +1, then 0, then −1. (+3/+2) lies 2.83 eV above the valence-band top and 2.56 eV below the conduction-band bottom. (+2/+1) lies 3.08 eV above the valence-band top and 2.31 eV below the conduction-band bottom. (+1/0) lies 3.44 eV above the valence-band top and 1.95 eV below the conduction-band bottom. (0/−1) lies 3.88 eV above the valence-band top and 1.52 eV below the conduction-band bottom.", "Counting from the valence-band top, the study from r²SCAN's energies, in HSE06's gap of 4.8 eV, has (+3/+2) at 2.44 eV; (+2/+1) at 2.82 eV; (+1/0) at 3.07 eV; (0/−1) at 3.66 eV. That puts (+3/+2) 2.31 eV, (+2/+1) 1.94 eV, (+1/0) 1.68 eV and (0/−1) 1.09 eV below HSE06's conduction-band bottom.", "At a charge of −1, it has 4 Si at 2.03 to 2.09 Å, where N had 4 Si at 1.77 to 1.88 Å. At a charge of 0, with one unpaired electron and 33% of the atoms' spin on one Si, it has 4 Si at 2.04 to 2.14 Å, where N had 4 Si at 1.77 to 1.88 Å. At a charge of +1, it has 1 N at 2.05 Å and 4 Si at 2.07 to 2.42 Å, where N had 4 Si at 1.77 to 1.88 Å, and lies 0.5 Å off the site. At a charge of +2, with one unpaired electron and 84% of the atoms' spin on three Si and four N, it has 2 N at 1.98 Å and 3 Si at 2.13 Å, where N had 4 Si at 1.77 to 1.88 Å (of which 1 Si is now 2.79 Å away), and lies 0.9 Å off the site. At a charge of +3, it has 2 N at 1.88 Å and 3 Si at 2.08 to 2.22 Å, where N had 4 Si at 1.77 to 1.88 Å (of which 1 Si is now 2.91 Å away), and lies 0.9 Å off the site.", "At a charge of 0, DD-RSH-CAM leaves a force of 0.8 eV/Å, net of any in the perfect cell, on an atom, so that state might gain up to some tenths of an eV by relaxing.", "No charge more positive than +3 was calculated, though it may reach one, so a level may be missing. Only the nearest neighbours are listed, so longer bonds may be left out.", "The remaining notes are on the crystal's structure and ground state.", "The crystal lies 161 meV per atom above another structure of this formula, a measured one (COD 2102550) in space group P6_3/m."], "on_the_method": {"known_error": "This sort of defect wasn't checked systematically, but donors' levels deeper than 0.1 eV were 0.4 eV from measured ones on average, and anion vacancies' 0.2 eV."}}, "run_times": {"this_property": ["Our DFT code, r²SCAN DFPT permittivity and Born charges with their ground state (14 atoms, 5×5×5 k-mesh, further k-points of its own for the field's response): 9 s on 4 vCPUs (AMD EPYC).", "Our DFT code, RPA@r²SCAN dielectric matrix at one q-point with its ground state (14 atoms, 4 k-points, 1,037 empty bands, 150 eV screening cutoff): 7 s on 16 vCPUs (AMD EPYC).", "Our DFT code, DD-RSH-CAM single point (14 atoms, 4×4×4 k-mesh): 6 s on 16 vCPUs (AMD EPYC).", "Our DFT code, DD-RSH-CAM's screened stand-in single point with band energies (14 atoms, 4×4×4 k-mesh, bands at 1 k-point): 18 s on 16 vCPUs (Intel Xeon).", "Our DFT code, r²SCAN single point (14 atoms, 5×5×5 k-mesh): 6 s on 4 vCPUs (AMD EPYC).", "Our DFT code, HSE06 single point with band energies (14 atoms, 4×4×4 k-mesh, bands at 1 k-point): 15 s on 16 vCPUs (AMD EPYC).", "Our DFT code, r²SCAN single point with band energies (14 atoms, 6×6×6 k-mesh, bands at 4 k-points): 5 s on 4 vCPUs (AMD EPYC).", "Our DFT code, r²SCAN DFPT Γ-point phonons, permittivity and Born charges with their ground state (14 atoms, 5×5×5 k-mesh, further k-points of its own for the field's response): 12 s on 16 vCPUs (AMD EPYC).", "pydefect, finite-size charge corrections, 20 runs: 2 to 3 s each on 4 vCPUs, summing to 44 s.", "Its runs, timed or not, include those on the perfect crystal, and the semilocal search for the defect's structures."]}}